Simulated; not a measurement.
{"formula": "ScNi2Si2", "space_group": "P4/nmm", "property": "orbital make-up of the electronic states", "method": {"name": "r²SCAN, with Löwdin's projections of the states", "program": "our DFT code", "known_error": "In our tests on 61 crystals, our DFT code and VASP agreed within 0.05 eV on a centre and 1 point on a share nine times in ten, but another choice of orbitals often changes a share by 10 to 60% of itself, and typically moves a centre by 0.1 eV, or by 0.3 for an early metal's d and 0.7 for a metal's p."}, "notes": ["Our DFT code projects the states on free atoms' orbitals, made orthogonal by Löwdin's method, and our own script averages over energy, so counts and shares are approximate.", "A shell's centre is the mean energy of the middle 80% of its filled states, over all its element's atoms, and its marks are the means around their 10% and 90% points. Its count includes its share of the bonds, so a formally empty shell has one too.", "Energies are from the Fermi level, and states are counted down to −12 eV, or −17 for Sc 3d and Si 3p. A shell may have gaps between its marks, so its centre is a mean and needn't be a level. Weight in a distant band can pull a mark far out, and the centre too.", "Densities of states are of both spins, and are converged to about 5%, except beside narrow peaks and in dips. Those at the Fermi level are averaged over about 0.1 eV, so beside a steep edge they take in its tail.", "The rest of the states lies in shells that aren't named, such as most elements' outer s, or in no orbital, as between the atoms. Most metals' empty p shells aren't projected on, so their neighbours' counts and shares take in part of that weight.", "The d shell of Sc is wide enough to take in part of the neighbours' states, so its weight in the filled states and at the Fermi level can be too high."], "structure": {"origin_choice": 2, "cell": {"a": 3.786, "c": 9.49}, "sites": [["Sc", "2c", 0.25, 0.25, 0.25], ["Ni", "2a", 0.75, 0.25, 0], ["Ni", "2c", 0.25, 0.25, 0.6316], ["Si", "2b", 0.75, 0.25, 0.5], ["Si", "2c", 0.25, 0.25, 0.866]], "relaxed_in": "r²SCAN", "starting_structure": "a calculated one from the Alexandria database"}, "values": {"filled_shells": {"Sc 3d": {"electrons_per_atom": 1.9, "centre_eV": -2.3, "lower_mark_eV": -6.7, "upper_mark_eV": -0.3}, "Ni 3d": {"electrons_per_atom": 8.9, "centre_eV": -2.65, "lower_mark_eV": -4.3, "upper_mark_eV": -1.2}, "Si 3p": {"electrons_per_atom": 3.1, "centre_eV": -4.0, "lower_mark_eV": -7.5, "upper_mark_eV": -1.0}}, "states_at_the_fermi_level_per_eV_per_atom": 0.51, "mean_states_per_eV_per_atom_in_ranges_from_the_fermi_level": {"−1.5 to 0 eV": 0.59, "−0.3 to 0 eV": 0.61, "0 to 0.3 eV": 0.47, "0 to 1.5 eV": 0.38}, "shares_at_the_fermi_level_percent": {"Ni 3d": 41, "Sc 3d": 27, "Si 3p": 23, "the rest": 9}, "states_at_the_fermi_level_per_eV_per_atom_of_its_element": {"Sc 3d": 0.68, "Ni 3d": 0.52, "Si 3p": 0.29}}, "ground_state": {"method": "r²SCAN", "program": "our DFT code", "energy_above_hull_meV_per_atom": 0, "magnetic_order": "none"}, "notes_on_the_results": {"notes": ["Within 1.5 eV of the Fermi level the density of states, per eV and atom and averaged over about 0.1 eV, is highest (0.74) at the lower end of that range. Within 1.5 eV of the Fermi level it is lowest (0.26) at the upper end of that range."]}, "run_times": {"this_property": ["Our DFT code, r²SCAN single point with density of states (10 atoms, 324 k-points, 2,023-point k-mesh for the density of states): 13 s on 16 vCPUs (AMD EPYC)."]}}